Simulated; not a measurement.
{"formula": "Hg3SnTe2Cl6", "space_group": "C2/m", "property": "Mössbauer parameters", "of": {"nucleus": "119Sn"}, "method": {"name": "r²SCAN+rVV10", "program": "dft", "known_error": "In our tests its isomer shifts missed 27 measured ones by 0.12 mm/s on average, and its splittings were typically a quarter off, and too large for tin(II)."}, "notes": ["The parameters are for atoms at rest. Velocities are for the γ ray of 23.87 keV. The splitting has the sign of eQVzz, for the excited level's tabulated quadrupole moment Q of −132 mb (Stone, IAEA, INDC(NDS)-0833, 2021).", "The isomer shift is against CaSnO₃ or SnO₂, from the density at the nucleus by a straight line that is fitted to the measured shifts of 27 sites. How well it ranks similar crystals hasn't been tested.", "Spin–orbit coupling is left out, which can move the gradients at and beside Hg, Sn and Te. In our tests it moved some heavy elements' by next to nothing, and Bi's in Bi₂Se₃ by over half.", "The remaining notes are on the crystal's structure and ground state.", "The gap of a halide in r²SCAN+rVV10 is typically 25 to 35% too narrow, by our tests."], "structure": {"cell": {"a": 16.414, "b": 7.616, "c": 6.308, "beta": 117.09}, "sites": [["Hg", "2a", 0, 0, 0], ["Hg", "4e", 0.25, 0.25, 0], ["Sn", "2d", 0, 0.5, 0.5], ["Te", "4i", 0.1857, 0, 0.1879], ["Cl", "4i", 0.4079, 0, 0.0651], ["Cl", "8j", 0.0956, 0.2677, 0.4629]], "relaxed_in": "r²SCAN+rVV10", "starting_structure": "a calculated one from the Alexandria database"}, "values": {"sites": {"Sn": {"isomer_shift_mm_per_s": 0.71, "quadrupole_splitting_mm_per_s": 0.11, "Vzz_1e21_V_per_m2": -1.33, "asymmetry": 0.29, "Vzz_axis": "along b"}}}, "ground_state": {"method": "r²SCAN+rVV10", "program": "dft", "energy_above_hull_meV_per_atom": 0, "magnetic_order": "none"}, "notes_on_the_results": {"notes": ["By Löwdin's projections, Sn's valence shell holds 1.06 s and 1.77 p electrons, of which the p orbital along the axis of Vzz holds 0.59 electrons, and the two across it 0.59 each on average. These counts move charge from anions to cations, so they compare only between sites with like neighbours, and to about 0.03 electron. In our tests an imbalance of under 0.2 electron followed the gradient poorly. In a few test crystals an s electron was worth about +3.6 mm/s of shift, and a p electron −0.4."]}, "run_times": {"this_property": ["r²SCAN+rVV10 single point with electric field gradients (12 atoms, 120 k-points): 12 s on 16 vCPUs (Intel Xeon).", "r²SCAN+rVV10 single point (12 atoms, 120 k-points): 17 s on 16 vCPUs (Intel Xeon).", "Together these used 7.7 vCPU-minutes."]}}